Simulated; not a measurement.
{"formula": "Sc5Ni2PtIn2", "space_group": "P4/mbm", "property": "electric field gradients and quadrupole couplings", "method": {"name": "r²SCAN", "program": "our DFT code", "known_error": "These runs use's own PAW data, which differ from the ground state's."}, "notes": ["The gradients are for atoms at rest. Vzz is the tensor's principal value of largest size. A coupling is the size of eQVzz/h, for the isotope's tabulated quadrupole moment Q (Stone, IAEA, INDC(NDS)-0833, 2021). A site's number counts its element's sites in the structure's order.", "Spin–orbit coupling is left out, which can move the gradients at and beside Pt and In. In our tests it moved some heavy elements' by next to nothing, and Bi's in Bi₂Se₃ by over half.", "We haven't compared a gradient at Pt with measurement, so the known error doesn't cover it."], "caution": "Some of these results are doubtful; see the notes after them.", "values": {"sites": {"Sc1": {"Vzz_1e21_V_per_m2": 3.81, "asymmetry": 0.84, "isotope": "45Sc", "quadrupole_coupling_size_MHz": 20.3, "highest_NQR_line_MHz": 4.02}, "Sc2": {"Vzz_1e21_V_per_m2": 4.17, "asymmetry": 0.85, "isotope": "45Sc", "quadrupole_coupling_size_MHz": 22.2, "highest_NQR_line_MHz": 4.39}, "Ni": {"Vzz_1e21_V_per_m2": -3.58, "asymmetry": 0.76, "isotope": "61Ni", "quadrupole_coupling_size_MHz": 14.0, "highest_NQR_line_MHz": 7.67}, "Pt": {"Vzz_1e21_V_per_m2": 9.14, "asymmetry": 0.0, "Vzz_axis": "along c"}, "In": {"Vzz_1e21_V_per_m2": -5.76, "asymmetry": 0.37, "isotope": "115In", "quadrupole_coupling_size_MHz": 108, "highest_NQR_line_MHz": 17.7}}}, "structure": {"cell": {"a": 10.862, "c": 3.261}, "sites": [["Sc", "2c", 0, 0.5, 0.5], ["Sc", "8j", 0.0689, 0.1996, 0.5], ["Ni", "4g", 0.3688, 0.8688, 0], ["Pt", "2a", 0, 0, 0], ["In", "4g", 0.1739, 0.6739, 0]], "relaxed_in": "r²SCAN", "starting_structure": "a calculated one from the Alexandria database"}, "ground_state": {"method": "r²SCAN", "program": "our DFT code", "energy_above_hull_meV_per_atom": 63, "magnetic_order": "none"}, "notes_on_the_results": {"notes": ["By Löwdin's projections in our DFT code, Pt's d orbitals hold 9.04 electrons, and dxy + dx²−y² − (dxz + dyz)/2 − dz² is −0.01, with z along the axis of Vzz. These counts move charge from anions to cations, so they compare only between sites with like neighbours, and to about 0.03 electron. A positive imbalance makes Vzz more positive, but uneven p orbitals, which aren't counted, often outweigh it.", "The gradient at Pt is what is left of large parts that cancel.", "The gradient at Ni is less sure than the known error says. In our repeats of gradients over 0.3 × 10²¹ V/m² that passed our other checks, our DFT code's and VASP's sizes differed by over a quarter at 17 of 48 sites of Ni, against 4% of the sites of most other elements.", "At Sc1, Sc2, Ni and In, a coarser mesh of k-points may change the gradient by up to a quarter, or by 0.04 × 10²¹ V/m² where it is small.", "Where the asymmetry is near 1, Vzz's sign and axis say little."]}, "run_times": {"this_property": ["Our DFT code, r²SCAN single point with electric field gradients (20 atoms, 500 k-points): 2.1 min on 4 vCPUs (Intel Xeon).", "Our DFT code, r²SCAN single point with electric field gradients on a coarser k-mesh as a check (20 atoms, 256 k-points): 61 s on 4 vCPUs (Intel Xeon).", "Our DFT code, r²SCAN single point (20 atoms, 256 k-points): 13 s on 16 vCPUs (AMD EPYC).", "Together these used 16 vCPU-minutes."]}}